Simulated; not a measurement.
{"formula": "LiRhP", "space_group": "P4/nmm", "property": "plasma frequency and Fermi velocity", "method": {"name": "r²SCAN", "program": "The DFT code and BoltzTraP2 26.3.1", "known_error": "In our tests on 28 metals, its plasma frequencies missed the measured ones by 13% in the median and were mostly too high, most of all in the magnets Fe and FeSn, at 1.7 and 2.6 times the measured."}, "notes": ["BoltzTraP2 interpolated the bands from 540 irreducible k-points. The sums over the Fermi surface are at 300 K, without spin–orbit coupling. The plasma frequency is Drude's, unscreened. All electrons are taken to have one mean free path λ, which isn't calculated. Correlations that make electrons heavier are left out."], "caution": "The crystal's structure or ground state is in some doubt; see the notes after the results.", "values": {"plasma_frequency_eV": 4.04, "rms_fermi_velocity_1e5_m_per_s": 3.59, "resistivity_times_mean_free_path_1e-16_ohm_m2": 13.2, "lowest_plasma_frequency_eV": 1.93, "highest_plasma_frequency_eV": 4.75, "resistivity_times_mean_free_path_along_best_axis_1e-16_ohm_m2": 9.85, "resistivity_times_mean_free_path_along_worst_axis_1e-16_ohm_m2": 39.8}, "structure": {"origin_choice": 2, "cell": {"a": 3.907, "c": 5.884}, "sites": [["Li", "2c", 0.25, 0.25, 0.3454], ["Rh", "2a", 0.75, 0.25, 0], ["P", "2c", 0.25, 0.25, 0.7762]], "relaxed_in": "r²SCAN", "starting_structure": "a calculated one, made by putting other elements into a structure from the Materials Project or the Crystallography Open Database and relaxing it with the learned potential PET-OMat"}, "ground_state": {"method": "r²SCAN", "program": "dft", "energy_above_hull_meV_per_atom": 82, "magnetic_order": "none"}, "notes_on_the_results": {"notes": ["The plasma frequency is 4.75 eV in the ab plane and 1.93 along c, with a root mean square of 4.04. On their own k-mesh, these sums have 0.72 states per eV and atom at the Fermi level.", "The resistivity times λ is 9.85 × 10⁻¹⁶ Ω m² in the ab plane and 39.8 along c, with a harmonic mean of 13.2.", "The remaining notes are on the crystal's structure and ground state.", "The crystal lies 82 meV per atom above another structure of this formula, one built by analogy with a form of ScCoP, in space group Pnma."]}, "run_times": {"this_property": ["r²SCAN single point with band energies, 4 runs (6 atoms, 490 k-points): from 10 s (bands at 90 k-points) to 18 s (bands at 320 k-points) on 4 vCPUs (Intel Xeon), summing to 57 s.", "r²SCAN single point with band energies (6 atoms, 490 k-points, bands at 540 k-points): 6 s on 16 vCPUs (Intel Xeon).", "BoltzTraP2, band interpolation and Boltzmann transport, 3 runs (6 atoms, 4 bands): from 5 s (540 irreducible k-points) to 6 s (220 irreducible k-points) on 4 vCPUs (AMD EPYC), summing to 17 s.", "Together these used 6.5 vCPU-minutes."]}}